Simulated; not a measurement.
{"formula": "YPd2In7", "space_group": "I4/mmm", "property": "electric field gradients and quadrupole couplings", "method": {"name": "r²SCAN", "program": "our DFT code", "known_error": "In our tests on 74 crystals, 83 quadrupole couplings of various elements lay typically 10% from the measured ones, and within 25% four times in five, though small ones can be far off."}, "notes": ["The gradients are for atoms at rest. Vzz is the tensor's principal value of largest size. A coupling is the size of eQVzz/h, for the isotope's tabulated quadrupole moment Q (Stone, IAEA, INDC(NDS)-0833, 2021). A site's number counts its element's sites in the structure's order.", "Spin–orbit coupling is left out, which can move the gradients at and beside In. In our tests it moved some heavy elements' by next to nothing, and Bi's in Bi₂Se₃ by over half.", "The gradient at Pd is what is left of large parts that cancel. In our repeats of gradients over 0.3 × 10²¹ V/m² that passed our other checks, our DFT code's and VASP's sizes differed by over a quarter at 3 of 36 sites of Pd and 12 of 55 of Pt."], "caution": "Some of these results are doubtful; see the notes after them.", "values": {"sites": {"Y": {"Vzz_1e21_V_per_m2": -0.4, "asymmetry": 0.0}, "Pd": {"Vzz_1e21_V_per_m2": -1.68, "asymmetry": 0.0, "isotope": "105Pd", "quadrupole_coupling_size_MHz": 26.8, "highest_NQR_line_MHz": 8.05}, "In1": {"Vzz_1e21_V_per_m2": 9.43, "asymmetry": 0.0, "Vzz_axis": "along c", "isotope": "115In", "quadrupole_coupling_size_MHz": 176, "highest_NQR_line_MHz": 29.3}, "In2": {"Vzz_1e21_V_per_m2": -3.5, "asymmetry": 0.0, "Vzz_axis": "along c (towards a neighbouring In)", "isotope": "115In", "quadrupole_coupling_size_MHz": 65.2, "highest_NQR_line_MHz": 10.9}, "In3": {"Vzz_1e21_V_per_m2": 17.6, "asymmetry": 0.46, "Vzz_axis": "at right angles to c", "isotope": "115In", "quadrupole_coupling_size_MHz": 329, "highest_NQR_line_MHz": 53.9}}}, "structure": {"cell": {"a": 4.595, "c": 21.618}, "sites": [["Y", "2a", 0, 0, 0], ["Pd", "4e", 0, 0, 0.1732], ["In", "2b", 0, 0, 0.5], ["In", "4d", 0, 0.5, 0.25], ["In", "8g", 0, 0.5, 0.1059]], "relaxed_in": "r²SCAN", "starting_structure": "a calculated one, made by putting other elements into a structure from the Materials Project or the Crystallography Open Database and relaxing it with the learned potential PET-OMat"}, "ground_state": {"method": "r²SCAN", "program": "our DFT code", "energy_above_hull_meV_per_atom": 0, "magnetic_order": "none"}, "notes_on_the_results": {"notes": ["At In2, a coarser mesh of k-points changes the gradient by 8%.", "By Löwdin's projections, In1's p orbital along the axis of Vzz holds 0.61 electrons, and the two across it 0.74 each on average; In2's p orbital along the axis of Vzz holds 0.68 electrons, and the two across it 0.64 each on average; In3's p orbital along the axis of Vzz holds 0.52 electrons, and the two across it 0.74 each on average. These counts move charge from anions to cations, so they compare only between sites with like neighbours, and to about 0.03 electron. In our tests such counts followed large changes of a gradient, but not always those of about 10%.", "At Y and Pd, a coarser mesh of k-points may change the gradient by up to a quarter, or by 0.04 × 10²¹ V/m² where it is small."]}, "run_times": {"this_property": ["Our DFT code, r²SCAN single point with electric field gradients (10 atoms, 1,944 k-points): 16 s on 16 vCPUs (AMD EPYC).", "Our DFT code, r²SCAN single point with electric field gradients (10 atoms, 800 k-points): 28 s on 4 vCPUs (AMD EPYC).", "Our DFT code, r²SCAN single point (10 atoms, 512 k-points): 32 s on 4 vCPUs (AMD EPYC).", "Together these used 8.3 vCPU-minutes."]}}